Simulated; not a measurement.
{"material": "amorphous SiO₂/largely crystalline HfO₂ with an oxide layer of 75% Gd and 25% Sr", "family": "dipole layers between amorphous silica and largely crystalline hafnia", "design": {"dopant": "Sr", "codopant": "Gd", "share": 75}, "added_cations_1e14_per_cm2": {"Gd": 5.44, "Sr": 1.81}, "method": "Learned potentials made this structure. NEP89 quenched the two films, and PET-MAD relaxed them, and then, with every mass set to 25 u, melted the middle of the stack at 5000 K, held it at 3200 K for 4.5 ps, cooled it to 1400 K in 9 ps and then to 100 K, and relaxed it. r²SCAN in VASP at 420 eV (PAW, Γ point, dipole correction) then relaxed it for up to 12 steps, towards 0.12 eV/Å. Atoms tagged 0 stayed where the potentials put them, and those tagged 2 moved as one body. A threshold shift is the vacuum step of a blank, which is the same stack with a layer of HfO₂, less this stack's. The learned potential is poor for open 4f shells, so it melted Y in place of Gd, and only the DFT relaxation tells the two apart. There Gd is trivalent, with its 4f electrons held in the core, so their levels are left out of the gap. Our DFT code has no PAW file of Eu, Gd or Yb with 4f in the core, so VASP calculated these cells. The undoped ones are our DFT code's.", "check_against_measurements": "This method missed its check: for six elements, differences between mean shifts were 0.32 V off, where 0.25 was allowed and predicting no change gives 0.44. That supports a large change's direction, and not its size. The other quantities are unchecked. Measured with Gd alone, in other stacks: about −0.35 V from a cap of unknown dose, though +0.11 V without the gate's silicon overlayer (Caraveo-Frescas et al., Applied Physics Letters, 2012). Measured with Sr alone, in other stacks: the most negative of five caps of unknown dose (Kirsch et al., Applied Physics Letters, 2008), whose shifts were 0.25 to 0.6 V in size (Sivasubramani et al., VLSI Symposium 2007).", "limits": "There is no silicon channel, gate metal or fixed charge, and the layer was put at the interface by hand. The potentials have no explicit long-range electrostatics. PET-MAD's energies favour large dipoles more than r²SCAN's do, so it probably exaggerates differences between layers. The slab's free faces can set its gap. The melt's height is fixed by an assumed volume for each oxide, which the added thickness mostly repeats.", "note": "This is one small glass. Its step scatters from glass to glass by 0.6 to 1.2 V, depending on the layer, so only the mean of many is a prediction. A state's shares are of its weight inside VASP's PAW spheres, and another division would give other shares.", "zero_of_the_shifts": "The blank only adds HfO₂ to HfO₂, which should shift nothing, yet its vacuum step lies 0.26 ± 0.05 V from that of the stack with no layer, for an unknown cause. So the zero of these shifts is unsure by about that much, and those from the blank were mostly more negative than the measured ones.", "threshold_shift_of_all_cells_V": {"mean": -0.618, "standard_error": 0.074, "cells": 128, "mean_from_the_stack_with_no_layer": -0.353}, "r2SCAN": {"vacuum_step_hafnia_less_silica_eV": -0.582, "slab_gap_eV": 4.316, "highest_filled_state_shares": {"O": 0.9, "Si": 0.0, "Hf": 0.03, "Sr": 0.01, "Gd": 0.07}, "lowest_empty_state_shares": {"O": 0.14, "Si": 0.0, "Hf": 0.86, "Sr": 0.0, "Gd": 0.0}, "threshold_shift_V": -1.24, "largest_force_left_eV_per_angstrom": 0.156, "dopants": {"Gd": {"effective_coordination_number": 5.52, "oxygen_bond_angstrom": 2.294, "share_of_its_oxygens_on_Si": 0.24, "share_of_its_oxygens_on_Hf": 0.72}, "Sr": {"effective_coordination_number": 5.41, "oxygen_bond_angstrom": 2.579, "share_of_its_oxygens_on_Si": 0.36, "share_of_its_oxygens_on_Hf": 0.55}}, "Si_O_Si_bridges": 45, "oxygens_on_one_Si": 6, "O_O_bonds": 0}, "structure_from_the_learned_potentials": {"cell_angstrom": [10.5, 10.5, 29.0], "elements": "O O Si O O O O O O Si Si Si Si O O Si O Si O O O Si Si O O Si O O Si O O O O Si O Si Si O O Si O O O O O O O O Si O O O Si O O O O Si Si Si Si O Si Si O O O O O Si O O Hf O O Hf O Hf Hf O O O Hf Hf O O Hf O Hf O Hf O O O Hf O Hf O O O O O Hf O O O O O O O O O O O O O O O O Hf O O Hf Hf O O O Hf O O Hf Hf O O O Hf O O Hf Hf O Hf Hf Hf O Sr O Gd O Gd Gd O Gd O O Gd O Sr O O O O Gd", "tags": "1100100101001000111011101110101010011110011010010110010101100001001110102121212121212111222222121111122122221112111121111112112222112222122121221111111111111111111", "positions_angstrom": [[0.212, 0.384, 14.694], [4.424, 8.672, 9.738], [0.344, 5.976, 6.072], [9.718, 9.804, 5.261], [2.936, 2.304, 9.059], [4.152, 6.838, 7.759], [7.251, 0.693, 5.145], [9.286, 4.25, 11.116], [0.529, 8.757, 7.38], [6.905, 9.55, 12.581], [0.458, 9.596, 8.752], [3.5, 6.407, 6.332], [5.135, 5.084, 11.571], [6.832, 5.11, 6.622], [0.654, 3.058, 7.804], [5.507, 4.121, 6.491], [6.991, 10.383, 9.614], [9.379, 8.302, 11.034], [7.918, 5.454, 9.03], [6.113, 8.684, 7.765], [10.131, 2.108, 12.682], [4.465, 2.99, 9.352], [8.181, 5.36, 10.621], [4.323, 5.068, 5.876], [0.324, 8.219, 11.778], [1.6, 9.175, 11.461], [2.137, 1.95, 13.863], [5.189, 3.599, 7.999], [1.28, 2.069, 8.906], [5.562, 2.706, 5.619], [6.759, 5.012, 11.294], [8.28, 10.356, 7.349], [6.635, 0.64, 12.108], [6.818, 10.139, 8.032], [4.544, 0.043, 5.229], [0.772, 1.074, 13.361], [3.472, 1.444, 14.839], [8.341, 9.168, 11.927], [9.639, 9.049, 9.596], [5.759, 1.071, 5.782], [3.595, 9.379, 7.379], [4.538, 6.523, 11.139], [5.583, 1.983, 10.027], [9.48, 6.137, 7.002], [3.678, 10.333, 14.787], [8.721, 3.647, 7.353], [3.735, 7.748, 5.37], [1.664, 9.35, 9.837], [0.486, 8.895, 5.745], [0.535, 2.403, 10.312], [8.766, 6.816, 10.994], [1.92, 6.02, 6.55], [4.563, 8.34, 8.183], [8.324, 1.936, 10.647], [1.916, 9.595, 5.301], [4.326, 4.097, 10.528], [0.292, 7.362, 5.176], [4.402, 8.101, 11.242], [6.878, 1.183, 10.568], [8.717, 0.44, 5.877], [3.476, 9.358, 5.751], [0.119, 4.393, 5.594], [10.071, 3.192, 6.588], [9.693, 2.674, 11.181], [9.642, 1.796, 5.876], [0.574, 0.648, 8.376], [3.013, 8.561, 11.946], [1.326, 0.096, 12.191], [4.928, 4.874, 13.132], [8.234, 5.179, 7.49], [6.977, 9.526, 14.171], [5.866, 0.78, 7.378], [6.531, 5.947, 22.328], [10.128, 5.734, 20.197], [4.782, 7.06, 22.037], [9.895, 7.064, 18.621], [6.53, 4.574, 23.8], [4.803, 4.194, 19.708], [1.284, 3.283, 23.428], [5.91, 7.033, 15.943], [3.033, 4.574, 23.799], [8.102, 8.186, 18.46], [8.282, 8.533, 23.424], [3.004, 1.805, 18.442], [1.285, 9.788, 21.841], [0.032, 4.961, 15.183], [8.147, 4.144, 19.797], [1.43, 3.208, 17.994], [3.031, 5.947, 22.326], [3.032, 9.824, 23.8], [10.032, 0.7, 22.324], [10.032, 4.576, 23.801], [3.032, 2.133, 23.855], [6.532, 7.383, 23.853], [1.141, 9.658, 19.657], [1.284, 4.538, 21.844], [1.105, 6.576, 15.94], [1.308, 6.011, 18.115], [8.696, 0.373, 18.072], [8.187, 2.987, 18.033], [3.034, 5.719, 20.149], [8.28, 4.538, 21.845], [8.282, 3.283, 23.428], [10.064, 0.533, 20.197], [10.032, 2.135, 23.852], [3.031, 7.383, 23.85], [4.782, 1.812, 22.038], [10.032, 7.386, 23.852], [8.429, 5.434, 18.237], [10.039, 8.462, 20.147], [5.061, 8.126, 18.528], [8.28, 9.788, 21.84], [7.194, 4.192, 15.52], [1.225, 0.571, 18.126], [2.959, 0.485, 20.168], [4.362, 0.195, 18.035], [8.282, 7.063, 22.036], [2.989, 3.186, 19.988], [6.525, 5.616, 20.131], [8.892, 4.498, 16.4], [2.815, 8.45, 19.693], [6.502, 0.021, 19.977], [10.035, 1.917, 18.249], [6.532, 0.697, 22.327], [4.655, 5.474, 18.065], [6.484, 3.029, 20.008], [10.031, 9.826, 23.794], [1.283, 8.533, 23.424], [4.782, 9.785, 21.843], [1.284, 1.815, 22.037], [8.455, 9.735, 19.707], [1.322, 4.453, 19.685], [4.783, 4.536, 21.842], [6.533, 2.133, 23.854], [6.533, 9.824, 23.799], [4.782, 8.531, 23.426], [0.584, 8.618, 17.856], [8.282, 1.814, 22.036], [3.032, 0.698, 22.328], [3.267, 6.943, 18.386], [1.282, 7.063, 22.035], [4.547, 9.648, 19.71], [10.031, 5.948, 22.328], [4.783, 3.282, 23.426], [2.714, 1.617, 16.291], [6.961, 1.818, 14.466], [9.944, 2.715, 16.344], [5.257, 9.176, 15.911], [4.666, 2.484, 14.716], [6.484, 1.491, 18.14], [6.56, 6.655, 18.011], [2.707, 5.21, 15.613], [4.973, 5.0, 15.231], [10.068, 3.227, 19.8], [0.75, 8.219, 15.001], [1.455, 3.411, 15.669], [4.705, 2.842, 18.101], [8.927, 9.093, 15.776], [2.942, 7.899, 16.63], [5.662, 8.677, 12.059], [6.572, 0.318, 16.338], [9.585, 6.715, 16.581], [1.733, 9.762, 16.138]]}, "structure_after_r2SCAN": {"cell_angstrom": [10.5, 10.5, 29.0], "elements": "O O Si O O O O O O Si Si Si Si O O Si O Si O O O Si Si O O Si O O Si O O O O Si O Si Si O O Si O O O O O O O O Si O O O Si O O O O Si Si Si Si O Si Si O O O O O Si O O Hf O O Hf O Hf Hf O O O Hf Hf O O Hf O Hf O Hf O O O Hf O Hf O O O O O Hf O O O O O O O O O O O O O O O O Hf O O Hf Hf O O O Hf O O Hf Hf O O O Hf O O Hf Hf O Hf Hf Hf O Sr O Gd O Gd Gd O Gd O O Gd O Sr O O O O Gd", "tags": "1100100101001000111011101110101010011110011010010110010101100001001110102121212121212111222222121111122122221112111121111112112222112222122121221111111111111111111", "positions_angstrom": [[0.089, 0.594, 14.609], [4.399, 8.754, 9.712], [0.344, 5.976, 6.072], [9.718, 9.804, 5.261], [2.911, 2.297, 9.044], [4.152, 6.838, 7.759], [7.251, 0.693, 5.145], [9.212, 4.313, 11.063], [0.529, 8.757, 7.38], [6.872, 9.601, 12.544], [0.458, 9.596, 8.752], [3.5, 6.407, 6.332], [5.031, 5.14, 11.495], [6.832, 5.11, 6.622], [0.654, 3.058, 7.804], [5.507, 4.121, 6.491], [6.975, 10.389, 9.608], [9.332, 8.326, 11.03], [7.882, 5.49, 9.007], [6.113, 8.684, 7.765], [9.999, 2.166, 12.578], [4.424, 2.995, 9.331], [8.087, 5.414, 10.604], [4.323, 5.068, 5.876], [0.295, 8.152, 11.727], [1.547, 9.15, 11.443], [1.993, 2.081, 13.608], [5.189, 3.599, 7.999], [1.266, 2.069, 8.902], [5.562, 2.706, 5.619], [6.663, 5.027, 11.248], [8.28, 10.356, 7.349], [6.601, 0.687, 12.065], [6.818, 10.139, 8.032], [4.544, 0.043, 5.229], [0.651, 1.144, 13.217], [3.273, 1.634, 14.67], [8.336, 9.249, 11.922], [9.625, 9.064, 9.587], [5.759, 1.071, 5.782], [3.595, 9.379, 7.379], [4.488, 6.579, 11.001], [5.518, 1.982, 10.011], [9.48, 6.137, 7.002], [3.453, 10.518, 14.613], [8.721, 3.647, 7.353], [3.735, 7.748, 5.37], [1.657, 9.324, 9.822], [0.486, 8.895, 5.745], [0.475, 2.448, 10.268], [8.624, 6.88, 10.996], [1.92, 6.02, 6.55], [4.563, 8.34, 8.183], [8.251, 2.007, 10.532], [1.916, 9.595, 5.301], [4.253, 4.124, 10.468], [0.292, 7.362, 5.176], [4.374, 8.15, 11.199], [6.832, 1.211, 10.524], [8.717, 0.44, 5.877], [3.476, 9.358, 5.751], [0.119, 4.393, 5.594], [10.071, 3.192, 6.588], [9.607, 2.739, 11.085], [9.642, 1.796, 5.876], [0.574, 0.648, 8.376], [2.987, 8.595, 11.93], [1.165, 0.076, 12.114], [4.746, 4.976, 13.038], [8.234, 5.179, 7.49], [6.873, 9.578, 14.125], [5.866, 0.78, 7.378], [6.174, 6.188, 22.108], [9.798, 5.979, 20.008], [4.425, 7.301, 21.817], [9.586, 7.296, 18.452], [6.173, 4.815, 23.58], [4.44, 4.428, 19.512], [0.927, 3.524, 23.208], [5.548, 7.207, 15.741], [2.676, 4.815, 23.579], [7.787, 8.423, 18.254], [7.926, 8.774, 23.204], [2.647, 2.049, 18.219], [0.928, 10.029, 21.622], [-0.356, 5.162, 14.983], [7.798, 4.372, 19.615], [1.041, 3.413, 17.764], [2.674, 6.188, 22.106], [2.675, 10.065, 23.58], [9.675, 0.941, 22.104], [9.675, 4.817, 23.581], [2.675, 2.374, 23.635], [6.175, 7.624, 23.633], [0.796, 9.911, 19.47], [0.927, 4.779, 21.624], [0.801, 6.728, 15.748], [0.979, 6.22, 17.938], [8.384, 0.582, 17.87], [7.87, 3.208, 17.898], [2.686, 5.953, 19.962], [7.923, 4.779, 21.625], [7.926, 3.524, 23.208], [9.711, 0.784, 19.983], [9.675, 2.376, 23.632], [2.674, 7.624, 23.631], [4.425, 2.052, 21.818], [9.675, 7.627, 23.632], [8.134, 5.662, 18.08], [9.695, 8.715, 19.949], [4.727, 8.348, 18.373], [7.924, 10.029, 21.62], [6.876, 4.425, 15.439], [0.893, 0.807, 17.93], [2.62, 0.743, 19.957], [3.986, 0.397, 17.807], [7.925, 7.303, 21.817], [2.62, 3.431, 19.756], [6.169, 5.844, 19.929], [8.579, 4.73, 16.258], [2.466, 8.715, 19.492], [6.153, 0.239, 19.755], [9.697, 2.148, 18.078], [6.175, 0.938, 22.108], [4.284, 5.695, 17.872], [6.119, 3.286, 19.814], [9.674, 10.067, 23.574], [0.926, 8.774, 23.204], [4.425, 10.026, 21.623], [0.927, 2.056, 21.817], [8.114, 9.966, 19.5], [0.964, 4.671, 19.475], [4.426, 4.777, 21.622], [6.176, 2.374, 23.634], [6.176, 10.065, 23.579], [4.426, 8.772, 23.206], [0.289, 8.842, 17.704], [7.925, 2.055, 21.816], [2.675, 0.938, 22.108], [2.928, 7.17, 18.246], [0.925, 7.304, 21.816], [4.188, 9.893, 19.504], [9.674, 6.189, 22.108], [4.426, 3.523, 23.206], [2.461, 1.847, 16.086], [6.798, 2.099, 14.328], [9.524, 2.898, 16.138], [5.025, 9.39, 15.754], [4.477, 2.653, 14.554], [6.135, 1.738, 17.938], [6.238, 6.86, 17.794], [2.309, 5.317, 15.369], [4.616, 5.18, 15.156], [9.733, 3.475, 19.612], [0.489, 8.398, 14.845], [1.026, 3.502, 15.344], [4.342, 3.088, 17.901], [8.736, 9.337, 15.734], [2.628, 7.981, 16.447], [5.657, 8.698, 11.994], [6.283, 0.607, 16.106], [9.302, 6.93, 16.427], [1.538, 9.929, 16.022]]}, "run_times": ["melt and quench of 2 cells with the learned potential PET-MAD, 64 runs (163 atoms): 2,127 to 6,183 s each on 4 vCPUs (AMD EPYC, Intel Xeon).", "r²SCAN relaxation in VASP, 128 runs (163 atoms): 764 to 6,133 s each on 16 vCPUs (AMD EPYC, Intel Xeon).", "HSE06 single point in VASP, 4 runs (163 atoms): 1,410 to 1,821 s each on 16 vCPUs (AMD EPYC, Intel Xeon)."]}